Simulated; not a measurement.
{"material": "IrO₂ on 6H-SiC(0001)", "family": "contacts to silicon carbide", "design": {"semiconductor": "6H-SiC", "face": "(0001)", "contact": "IrO2"}, "name": "IrO₂ on 6H-SiC(0001)", "semiconductor": "6H-SiC", "semiconductor_face": "(0001)", "contact": "IrO2", "contact_structure": "rutile type", "contact_space_group": "P4_2/mnm", "spin": "none, so any magnetic order is left out", "terminating_element": null, "segregated_element": null, "method": "Periodic cells of alternating semiconductor and contact, each with two interfaces and its own orientation of the contact, which takes the strain. The learned potential PET-MAD chose each cell's endings and arrangement. Our DFT code then relaxed all but the semiconductor's middle in r²SCAN (PAW, 480 eV). A barrier joins r²SCAN's Fermi level to the bulk's HSE06 band edges through the electrostatic potential in that middle, with spin–orbit coupling in the valence edge. It is the named face's, and the interface energy is the mean of that face's and the opposite one's. The interface energy is against the bulk semiconductor and the strained contact, whose strain energy is the learned potential's, at the chemical potentials given, which are in the middle of any range that is left free, and against the pure element for any added atoms. That with no reservoir has each cell at the potentials that favour it least, of those that the two crystals allow. A relaxation has settled once its forces are under 0.12 eV/Å and the next step promises under 0.03 eV, or once they are under 0.35 eV/Å and two steps have gained under 0.03 eV.", "check_against_measurements": {"summary": "This method failed its comparison with measurements on such contacts. Against 8 published barriers of cleanly laid or reacted contacts on bare 6H-SiC, it was 0.39 eV off (root mean square), and 0.18 eV too high on average. Seven more, on oxygen-covered 3C-SiC, were 0.71 eV too low. Over all 15, the difference between two contacts was 0.51 eV off, which is worse than the 0.41 eV of predicting none, and had the right sign in only 12 of 23 pairs that differ by 0.2 eV or more. Most compounds, and interface energies, are unchecked. The calculated gaps are 0.11 to 0.14 eV under the measured ones in Hara's thesis (Kyoto University). So these values are this method's, and aren't known to be a real contact's.", "properties": {}}, "notes": ["on this polar face the barrier is rough, as the potential's slope in the semiconductor's middle is followed in a straight line to the face", "every interface is clean and at 0 K; the search lets the outer 3 to 4 Å of each crystal mix, which for a reactive metal can take up most or all of the contact, as that may be only 11 Å thick", "the search is short and can miss the lowest arrangement, and the barriers have no image lowering or band bending", "the k-mesh is shifted to leave out the zone's centre, so states at a band's very edge aren't sampled; a negative barrier means that the Fermi level lies in the band, and its size is rough", "VASP supplied the band edges' small steps from the k-mesh to the true extrema, and the spin–orbit shift", "the search could add or remove outer atoms, so the element that meets the contact needn't be the one that usually ends this face"], "caution": "Some of these results are doubtful; see the notes after them.", "electron_barrier_eV": 1.75, "hole_barrier_eV": 1.16, "hse06_band_gap_eV": 2.91, "interface_energy_J_per_m2": -3.55, "interface_energy_with_no_reservoir_J_per_m2": -1.87, "values_are": "means over the cells", "cells_without_a_result": 0, "barrier_standard_error_eV": 0.27, "barrier_standard_error_is": "from the 0.27 eV by which such a contact's cells usually scatter", "chemical_potentials_against_the_elements_eV": {"Si": -0.36, "C": -0.36, "Ir": -1.42, "O": -0.71}, "cells": [{"contact_face": "(101)", "contact_strains_percent": [2.8, -2.9], "area_angstrom2": 49.2, "formula": "C53Ir16O43Si60", "electron_barrier_eV": 1.75, "hole_barrier_eV": 1.16, "interface_energy_J_per_m2": -3.55, "rough_electron_barrier_at_the_opposite_face_eV": 1.33, "k_mesh": [6, 4, 1], "largest_force_eV_per_angstrom": 0.279, "relaxation_settled": true, "thickest_mixed_layer_angstrom": 1.3, "contact_atoms": 59, "contact_atoms_over_3.6_angstrom_from_the_semiconductors": 29, "structure_from_the_learned_potential": {"lattice_angstrom": [[0.0, 5.329, 0.0], [-9.23, 0.0, 0.0], [-0.872, 1.897, 35.944]], "species": ["O", "O", "O", "O", "Ir", "Ir", "Ir", "Ir", "O", "O", "O", "O", "O", "O", "O", "O", "Si", "Si", "Si", "Si", "O", "O", "Si", "Si", "C", "C", "C", "C", "C", "C", "Si", "Si", "Si", "Si", "Si", "Si", "C", "C", "C", "C", "C", "C", "Si", "Si", "Si", "Si", "Si", "Si", "C", "C", "C", "C", "C", "C", "Si", "Si", "Si", "Si", "Si", "Si", "C", "C", "C", "C", "C", "C", "Si", "Si", "Si", "Si", "Si", "Si", "C", "C", "C", "C", "C", "C", "Si", "Si", "Si", "Si", "Si", "Si", "C", "C", "C", "C", "C", "C", "Si", "Si", "Si", "Si", "Si", "Si", "C", "C", "C", "C", "C", "C", "Si", "Si", "Si", "Si", "Si", "Si", "C", "C", "C", "C", "C", "C", "Si", "Si", "Si", "Si", "Si", "Si", "O", "C", "C", "C", "C", "C", "Si", "Si", "Si", "Si", "Si", "Si", "O", "O", "O", "O", "O", "O", "O", "O", "Ir", "Ir", "Ir", "Ir", "O", "O", "O", "O", "O", "O", "O", "O", "Ir", "Ir", "Ir", "Ir", "O", "O", "O", "O", "O", "O", "O", "O", "Ir", "Ir", "Ir", "Ir", "O", "O", "O", "O"], "cartesian_positions_angstrom": [[-1.985, 2.864, -15.686], [-2.716, 0.181, -15.679], [-7.28, 0.243, -15.578], [-6.586, 2.9, -15.572], [-1.201, 4.532, -14.946], [-3.441, 1.855, -14.905], [-8.133, 1.919, -14.838], [-5.755, 4.568, -14.806], [-0.661, 0.947, -14.234], [-4.036, 3.581, -14.088], [-8.89, 3.636, -14.038], [-4.908, 0.907, -13.894], [-1.758, 4.443, -12.84], [-2.836, 1.584, -12.849], [-7.033, 2.127, -12.775], [-6.572, 4.788, -12.731], [-1.27, 0.862, -12.492], [-3.666, 3.781, -12.384], [-4.218, 0.656, -12.356], [-0.186, 3.738, -12.348], [-8.914, 0.019, -12.343], [-0.423, 2.198, -12.3], [-5.957, 3.334, -12.072], [-7.477, 0.712, -12.06], [-4.629, 0.909, -10.481], [-1.55, 0.852, -10.474], [-3.119, 3.55, -10.465], [-9.226, 3.611, -10.381], [-7.618, 0.882, -10.275], [-6.196, 3.527, -10.267], [-3.051, 1.785, -9.844], [-0.03, 1.797, -9.816], [-1.569, 4.452, -9.804], [-4.619, 4.445, -9.748], [-6.115, 1.767, -9.674], [-7.726, 4.425, -9.672], [-3.077, 1.78, -7.924], [-0.001, 1.774, -7.902], [-1.556, 4.442, -7.898], [-4.615, 4.452, -7.87], [-6.13, 1.766, -7.822], [-7.697, 4.435, -7.818], [-1.539, 2.668, -7.266], [-3.073, 0.011, -7.253], [-0.021, 0.004, -7.244], [-4.592, 2.668, -7.233], [-7.701, 2.65, -7.223], [-6.151, 5.319, -7.204], [-6.153, 5.325, -5.327], [-7.695, 2.657, -5.338], [-3.078, 5.335, -5.354], [-4.608, 2.668, -5.344], [-0.008, 0.001, -5.348], [-1.54, 2.665, -5.361], [-7.698, 4.439, -4.718], [-0.006, 1.775, -4.719], [-4.61, 4.443, -4.716], [-6.151, 1.777, -4.716], [-1.542, 4.44, -4.724], [-3.072, 1.778, -4.72], [-7.692, 4.441, -2.831], [0.0, 1.776, -2.831], [-4.615, 4.441, -2.831], [-6.153, 1.776, -2.831], [-1.538, 4.441, -2.831], [-3.077, 1.776, -2.831], [0.0, 3.553, -2.204], [-1.538, 0.888, -2.204], [-6.153, 3.553, -2.204], [-7.692, 0.888, -2.204], [-3.077, 3.553, -2.204], [-4.615, 0.888, -2.204], [0.0, 3.553, -0.317], [-1.538, 0.888, -0.317], [-6.153, 3.553, -0.317], [-7.692, 0.888, -0.317], [-3.077, 3.553, -0.317], [-4.615, 0.888, -0.317], [-6.153, 5.329, 0.314], [-7.692, 2.664, 0.314], [-3.077, 5.329, 0.314], [-4.615, 2.664, 0.314], [0.0, 0.0, 0.314], [-1.538, 2.664, 0.314], [-6.153, 5.329, 2.206], [-7.692, 2.664, 2.206], [-3.077, 5.329, 2.206], [-4.615, 2.664, 2.206], [0.0, 0.0, 2.206], [-1.538, 2.664, 2.206], [0.0, 3.553, 2.831], [-1.538, 0.888, 2.831], [-6.153, 3.553, 2.831], [-7.692, 0.888, 2.831], [-3.077, 3.553, 2.831], [-4.615, 0.888, 2.831], [-0.004, 3.547, 4.725], [-1.53, 0.878, 4.728], [-6.153, 3.562, 4.713], [-7.701, 0.891, 4.721], [-3.065, 3.551, 4.723], [-4.622, 0.894, 4.709], [-7.7, 4.439, 5.344], [-0.001, 1.778, 5.37], [-4.604, 4.448, 5.333], [-6.168, 1.788, 5.336], [-1.53, 4.435, 5.379], [-3.074, 1.763, 5.326], [-3.073, 1.744, 7.195], [-4.59, 4.451, 7.21], [-7.704, 4.44, 7.217], [-6.179, 1.796, 7.213], [-0.014, 1.795, 7.278], [-1.517, 4.428, 7.309], [-4.602, 2.654, 7.783], [-6.164, 5.328, 7.793], [-1.584, 2.63, 7.868], [-3.055, 5.322, 7.914], [-7.711, 2.694, 7.929], [-9.188, 0.031, 7.938], [-1.79, 2.493, 9.546], [-6.127, 0.016, 9.617], [-4.557, 2.661, 9.616], [-9.08, 0.114, 9.787], [-7.651, 2.746, 9.866], [-3.028, 5.326, 9.882], [-6.062, 1.771, 10.237], [-4.648, 4.415, 10.249], [-3.133, 1.83, 10.452], [-7.586, 4.54, 10.476], [-1.346, 4.806, 10.69], [-9.026, 1.845, 10.887], [-0.712, 3.419, 11.473], [-1.09, 0.856, 11.653], [-5.214, 4.066, 11.71], [-5.682, 1.409, 11.751], [-3.213, 2.149, 12.122], [-7.667, 4.763, 12.188], [-8.207, 2.014, 12.425], [-2.839, 4.742, 12.603], [-6.695, 0.995, 13.292], [-9.018, 3.667, 13.296], [-4.286, 3.706, 13.319], [-2.037, 1.002, 13.362], [-5.811, 2.577, 14.098], [-5.229, 5.232, 14.117], [-1.177, 2.603, 14.148], [-0.629, 5.254, 14.167], [-2.941, 1.187, 15.124], [-7.549, 1.137, 15.104], [-3.492, 3.799, 15.148], [-8.107, 3.85, 15.077], [-4.373, 0.11, 15.913], [-8.972, 0.112, 15.933], [-6.682, 2.777, 15.892], [-2.039, 2.776, 15.938], [-5.241, 1.729, 16.684], [-0.575, 1.732, 16.728], [-5.837, 4.395, 16.702], [-1.181, 4.386, 16.713], [-2.897, 2.963, 17.723], [-7.504, 2.983, 17.726], [-3.535, 0.304, 17.71], [-8.124, 0.316, 17.744], [-4.38, 1.941, 18.483], [-8.949, 1.948, 18.531], [-6.676, 4.612, 18.529], [-2.054, 4.601, 18.486], [-5.18, 3.601, 19.261], [-0.556, 3.592, 19.291], [-5.857, 0.926, 19.306], [-1.243, 0.941, 19.23]]}, "structure_relaxed_in_r2scan": {"lattice_angstrom": [[0.0, 5.329, 0.0], [-9.23, 0.0, 0.0], [-0.89, 1.857, 35.896]], "species": ["O", "O", "O", "O", "Ir", "Ir", "Ir", "Ir", "O", "O", "O", "O", "O", "O", "O", "O", "Si", "Si", "Si", "Si", "O", "O", "Si", "Si", "C", "C", "C", "C", "C", "C", "Si", "Si", "Si", "Si", "Si", "Si", "C", "C", "C", "C", "C", "C", "Si", "Si", "Si", "Si", "Si", "Si", "C", "C", "C", "C", "C", "C", "Si", "Si", "Si", "Si", "Si", "Si", "C", "C", "C", "C", "C", "C", "Si", "Si", "Si", "Si", "Si", "Si", "C", "C", "C", "C", "C", "C", "Si", "Si", "Si", "Si", "Si", "Si", "C", "C", "C", "C", "C", "C", "Si", "Si", "Si", "Si", "Si", "Si", "C", "C", "C", "C", "C", "C", "Si", "Si", "Si", "Si", "Si", "Si", "C", "C", "C", "C", "C", "C", "Si", "Si", "Si", "Si", "Si", "Si", "O", "C", "C", "C", "C", "C", "Si", "Si", "Si", "Si", "Si", "Si", "O", "O", "O", "O", "O", "O", "O", "O", "Ir", "Ir", "Ir", "Ir", "O", "O", "O", "O", "O", "O", "O", "O", "Ir", "Ir", "Ir", "Ir", "O", "O", "O", "O", "O", "O", "O", "O", "Ir", "Ir", "Ir", "Ir", "O", "O", "O", "O"], "cartesian_positions_angstrom": [[-1.977, 2.883, -15.671], [-2.7, 0.214, -15.66], [-7.277, 0.259, -15.542], [-6.571, 2.917, -15.54], [-1.212, 4.533, -14.918], [-3.423, 1.867, -14.87], [-8.124, 1.927, -14.804], [-5.749, 4.581, -14.768], [-0.694, 0.956, -14.207], [-3.993, 3.604, -14.073], [-8.927, 3.611, -14.015], [-4.897, 0.915, -13.881], [-1.786, 4.414, -12.832], [-2.829, 1.62, -12.832], [-7.032, 2.145, -12.778], [-6.571, 4.803, -12.728], [-1.27, 0.863, -12.482], [-3.613, 3.784, -12.364], [-4.217, 0.66, -12.334], [-0.202, 3.719, -12.32], [-8.921, -0.012, -12.34], [-0.382, 2.167, -12.253], [-5.948, 3.338, -12.086], [-7.5, 0.727, -12.063], [-4.631, 0.907, -10.48], [-1.546, 0.839, -10.474], [-3.115, 3.541, -10.465], [-9.225, 3.628, -10.373], [-7.617, 0.893, -10.28], [-6.195, 3.534, -10.284], [-3.049, 1.769, -9.842], [-0.028, 1.804, -9.824], [-1.569, 4.449, -9.788], [-4.614, 4.442, -9.754], [-6.112, 1.778, -9.679], [-7.719, 4.438, -9.677], [-3.072, 1.774, -7.922], [0.004, 1.772, -7.905], [-1.55, 4.436, -7.886], [-4.613, 4.448, -7.873], [-6.132, 1.769, -7.826], [-7.696, 4.44, -7.821], [-1.535, 2.66, -7.266], [-3.071, 0.007, -7.251], [-0.016, 0.004, -7.239], [-4.592, 2.664, -7.236], [-7.697, 2.656, -7.228], [-6.149, 5.323, -7.211], [-6.151, 5.325, -5.331], [-7.696, 2.653, -5.339], [-3.074, 5.337, -5.355], [-4.604, 2.674, -5.345], [-0.007, -0.006, -5.344], [-1.536, 2.662, -5.363], [-7.694, 4.435, -4.717], [-0.006, 1.769, -4.717], [-4.607, 4.448, -4.713], [-6.147, 1.777, -4.716], [-1.544, 4.436, -4.722], [-3.07, 1.78, -4.718], [-7.692, 4.441, -2.831], [0.0, 1.776, -2.831], [-4.615, 4.441, -2.831], [-6.153, 1.776, -2.831], [-1.538, 4.441, -2.831], [-3.077, 1.776, -2.831], [0.0, 3.553, -2.204], [-1.538, 0.888, -2.204], [-6.153, 3.553, -2.204], [-7.692, 0.888, -2.204], [-3.077, 3.553, -2.204], [-4.615, 0.888, -2.204], [0.0, 3.553, -0.317], [-1.538, 0.888, -0.317], [-6.153, 3.553, -0.317], [-7.692, 0.888, -0.317], [-3.077, 3.553, -0.317], [-4.615, 0.888, -0.317], [-6.153, 5.329, 0.314], [-7.692, 2.664, 0.314], [-3.077, 5.329, 0.314], [-4.615, 2.664, 0.314], [0.0, 0.0, 0.314], [-1.538, 2.664, 0.314], [-6.153, 5.329, 2.206], [-7.692, 2.664, 2.206], [-3.077, 5.329, 2.206], [-4.615, 2.664, 2.206], [0.0, 0.0, 2.206], [-1.538, 2.664, 2.206], [0.0, 3.553, 2.831], [-1.538, 0.888, 2.831], [-6.153, 3.553, 2.831], [-7.692, 0.888, 2.831], [-3.077, 3.553, 2.831], [-4.615, 0.888, 2.831], [-0.004, 3.549, 4.72], [-1.529, 0.878, 4.724], [-6.149, 3.564, 4.712], [-7.699, 0.894, 4.719], [-3.063, 3.55, 4.72], [-4.62, 0.897, 4.708], [-7.699, 4.44, 5.341], [-0.002, 1.781, 5.37], [-4.599, 4.451, 5.332], [-6.166, 1.791, 5.34], [-1.529, 4.436, 5.379], [-3.07, 1.763, 5.326], [-3.069, 1.755, 7.196], [-4.592, 4.453, 7.208], [-7.7, 4.439, 7.211], [-6.177, 1.795, 7.216], [-0.013, 1.799, 7.276], [-1.519, 4.435, 7.312], [-4.601, 2.658, 7.782], [-6.164, 5.327, 7.794], [-1.576, 2.64, 7.864], [-3.057, 5.329, 7.912], [-7.711, 2.695, 7.927], [-9.184, 0.032, 7.922], [-1.779, 2.501, 9.548], [-6.128, 0.02, 9.622], [-4.567, 2.661, 9.617], [-9.075, 0.113, 9.776], [-7.67, 2.736, 9.87], [-3.026, 5.324, 9.89], [-6.075, 1.772, 10.235], [-4.649, 4.413, 10.243], [-3.138, 1.826, 10.426], [-7.585, 4.534, 10.462], [-1.336, 4.814, 10.671], [-9.04, 1.847, 10.877], [-0.719, 3.419, 11.476], [-1.078, 0.855, 11.668], [-5.217, 4.155, 11.721], [-5.678, 1.5, 11.765], [-3.19, 2.16, 12.096], [-7.668, 4.762, 12.184], [-8.213, 2.024, 12.446], [-2.839, 4.743, 12.64], [-6.684, 1.013, 13.292], [-9.022, 3.664, 13.287], [-4.297, 3.723, 13.318], [-2.05, 0.999, 13.362], [-5.815, 2.608, 14.095], [-5.229, 5.258, 14.12], [-1.182, 2.596, 14.147], [-0.642, 5.246, 14.184], [-2.95, 1.192, 15.138], [-7.547, 1.145, 15.118], [-3.508, 3.807, 15.169], [-8.114, 3.856, 15.076], [-4.383, 0.112, 15.911], [-8.97, 0.116, 15.92], [-6.692, 2.778, 15.884], [-2.049, 2.78, 15.927], [-5.253, 1.723, 16.684], [-0.58, 1.728, 16.713], [-5.848, 4.394, 16.691], [-1.183, 4.381, 16.704], [-2.913, 2.961, 17.703], [-7.522, 2.978, 17.714], [-3.534, 0.302, 17.686], [-8.13, 0.315, 17.728], [-4.391, 1.929, 18.471], [-8.964, 1.936, 18.517], [-6.685, 4.602, 18.514], [-2.062, 4.588, 18.465], [-5.176, 3.591, 19.24], [-0.571, 3.577, 19.28], [-5.869, 0.912, 19.298], [-1.257, 0.918, 19.212]]}}], "notes_on_the_results": {"notes": ["a negative interface energy may mean that the two crystals gain by reacting, or may come from where a free chemical potential was put in its range. The barrier is that of the arrangements found, and another search could give a different one", "the search could add or remove atoms at the chemical potentials given, as if from a reservoir, and the interface energy includes what that gained; had the two crystals been their only source, with pure elements left over, the same cells would give −1.87 J/m², or less if those elements reacted in turn"]}, "run_times": ["structure search with the learned potential PET-MAD, 3 runs (172 to 216 atoms): 799 to 1,156 s each on 16 vCPUs (AMD EPYC).", "r²SCAN relaxation in our DFT code (172 atoms): 248 s on 16 vCPUs (AMD EPYC).", "r²SCAN single point in our DFT code (172 atoms): 533 s on 16 vCPUs (AMD EPYC)."]}